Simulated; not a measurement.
{"formula": "Sc2Mn3Ni", "space_group": "P6_3/mmc", "property": "optical response and colour of a metal", "method": {"name": "r²SCAN", "program": "dft", "known_error": "In our tests on 21 metals, its reflectance near 633 nm missed the measured one by 4 percentage points in the median, but by 19 to 28 in copper, TiN and AuAl₂, and in an earlier test by 38 in VN."}, "notes": ["The spectrum is that of independent particles, without local fields or spin–orbit coupling. The free electrons' damping isn't calculated, but taken as 0.1 eV. The transitions between bands are smeared by 0.1 eV, and their lifetimes, which would smooth peaks and dips, are left out.", "A reflectance is a flat surface's at normal incidence, and the colour is that of its mirror reflection in daylight. They and ε are means over polarisations. The film is free-standing and has that mean ε, and the sunlight is AM1.5G. The sphere is far smaller than the wavelength, and a value for a range is a mean over photon energy.", "These are the figures of the magnetic order that is given, and can change much with that order. The plasma energy and colour can be far off if the moments are false. Its magnetic order, with its orbitals, has less symmetry than the structure, and so adds to any difference between polarisations. Domains, or warmth, would average that part out.", "The lowest plasmon is taken as the first energy at which ε₁ rises through zero with an ε₂ under 2, or under 5 if that zero is sharp. The strongest peak of energy loss can lie far higher. Over 8 eV ε₁ often grazes zero, so the plasmon can be many eV wide, and another zero could have counted. Its energy hasn't been tested against measurement.", "The remaining notes are on the crystal's structure and ground state.", "r²SCAN can give a metal moments that are too large, or that the real one lacks, and can choose the wrong order.", "r²SCAN's large moments on Mn made several metals' volumes over 5% too large in our tests."], "caution": "The crystal's structure or ground state is in some doubt; see the notes after the results.", "structure": {"cell": {"a": 5.141, "c": 8.316}, "sites": [["Sc", "4f", "1/3", "2/3", 0.0609], ["Mn", "6h", 0.8341, 0.6682, 0.25], ["Ni", "2a", 0, 0, 0]], "relaxed_in": "r²SCAN", "starting_structure": "a calculated one from the Alexandria database"}, "values": {"unscreened_plasma_energy_of_free_electrons_eV": 2.49, "polarisation_of_plasmon_and_onset": "along c", "lowest_plasmon_eV": 13.94, "interband_onset_eV": null, "reflectance_percent": {"450 nm": 52, "550 nm": 53, "633 nm": 56, "650 nm": 57}, "permittivity_at_633_nm": {"ε1": -2.2, "ε2": 21}, "interband_ε2": {"0.5 eV": 50, "0.75 eV": 43, "1 eV": 42, "1.25 eV": 32, "1.5 eV": 30, "2 eV": 20, "3 eV": 13, "5 eV": 7.3}, "plasmonic_quality_−ε1/ε2_at_633_nm": 0.11, "colour_CIELAB": {"L*": 78, "a*": 2, "b*": 2, "C*": 3}, "sunlight_absorbed_by_an_opaque_piece_percent": 42, "daylight_through_a_10_nm_film_percent": 24, "width_of_hyperbolic_range_eV": null, "absorption_of_a_small_sphere_in_water_um2_per_um3": {"400 to 700 nm": 16, "700 to 1350 nm": 4.6}, "mean_interband_ε2_from_800_to_2500_nm": 38}, "ground_state": {"method": "r²SCAN", "program": "dft", "energy_above_hull_meV_per_atom": 27, "magnetic_order": "ferrimagnetic"}, "notes_on_the_results": {"notes": ["The free electrons' plasma energy is 2.49 eV (2.4 across c and 2.6 along c). The plasmon is given for light polarised along c, where the crystal conducts best. That polarisation's ε₁ first rises through zero at 0.67 eV, but with an ε₂ of 47 that is too damped to count as a plasmon. The lowest zero that is sharp, or has little loss, is the plasmon at 13.94 eV.", "For light polarised along c, the ε₂ of the transitions between bands is already over 1 at 0.3 eV, the lowest energy that is looked at, so no onset is given. A clear window, in which it stays under 1 just above the plasmon, is looked for only where the plasmon lies under 5 eV.", "At 633 nm, by axis, ε is −0.90 + 21i across c and −4.9 + 20i along c. Depending on the polarisation, the reflectance runs from 52 to 59%, a contrast of 7 points.", "The absorption of a small sphere of it in water has no strong, clear peak between 0.5 and 5 eV, but rises to 73 μm² per μm³ by 5 eV. The sphere's plasmon needs ε₁ near −3.5 and a small ε₂.", "From 1.89 eV to 2.72 eV, ε₁ is negative for one polarisation and positive for another, and that is the widest of several such stretches. But to count as hyperbolic it has to be larger in size than ε₂ in both, and no such range is 0.05 eV wide. Within that stretch it comes nearest at 2.56 eV, where ε is −0.15 + 16i across c and −2.6 + 16i along c.", "The order of its spins splits polarisations that the structure makes alike, so its contrast between polarisations and any hyperbolic range may owe something to that order, and aren't given as values.", "The remaining notes are on the crystal's structure and ground state.", "Another structure of this formula, one from Alexandria in space group C2/m, lies 7 meV per atom below the crystal.", "A non-collinear magnetic order, of which none was calculated, is likely to be lower.", "In its magnetic order, a distortion strains the crystal by up to 2.3% and shifts atoms by up to 0.03 Å, which is averaged out in the structure that is given."]}, "run_times": {"this_property": ["r²SCAN single point with independent-particle optics (12 atoms, 500 k-points, 208 bands, k·p interpolation between the k-points, spin-polarised): 3.9 min on 16 vCPUs (Intel Xeon)."]}}